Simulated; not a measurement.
{"formula": "Ce2NCl3", "space_group": "Ibam", "property": "electronic permittivity and Born charges", "method": {"name": "HSE06 perturbation theory, with the ions held, on the structure from r²SCAN+U (U = 1 eV on Ce), in its magnetic order", "program": "dft", "known_error": "In our tests of HSE06 on 15 magnetic insulators, beside four in which it gave no value or didn't finish, the electronic permittivity was typically 6% from the measured one, and no crystal's mean error was much over 10%, except in two compounds of Eu, whose values were 20 and 51% too high."}, "notes": ["The indices and the reflectance, at normal incidence, hold well below the gap and above the vibrations, and the polarisability is by Clausius and Mossotti's relation. A single permittivity is a mean over directions, and the single index and the reflectance follow from the mean electronic permittivity. The principal indices are listed lowest first, and the birefringence is their spread.", "Tensors have x along a and y in the plane of a and b, and a Born tensor is that of the atom at its site's listed position, with a row for each direction of the field. An element's sites are numbered in the structure's order.", "The structure's stability wasn't tested in HSE06.", "The remaining notes are on the crystal's structure and ground state.", "In our tests on UO₂, CeO₂ and CeF₃, the gap in r²SCAN+U was about 1 to 3 eV too narrow (against the measured gaps in Chen and Kaltsoyannis, J. Phys. Chem. C 126, 11426, 2022; Lukens et al., Chemical Science, 2023; and Itoh et al., Journal of Luminescence, 2009).", "r²SCAN+U can choose the wrong magnetic order, or give one to a crystal that really has none."], "caution": "The crystal's structure or ground state is in some doubt; see the notes after the results.", "structure": {"cell": {"a": 6.892, "b": 13.721, "c": 6.112}, "sites": [["Ce", "8j", 0.1756, 0.0935, 0], ["N", "4a", 0, 0, 0.25], ["Cl", "4b", 0.5, 0, 0.25], ["Cl", "8j", 0.1851, 0.8021, 0]], "relaxed_in": "r²SCAN+U (U = 1 eV on Ce)", "starting_structure": "a measured one from the Crystallography Open Database"}, "values": {"electronic_permittivity": 3.99, "refractive_index": 2.0, "principal_refractive_indices": [1.962, 1.963, 2.063], "birefringence": 0.101, "reflectance_below_the_gap": 0.111, "electronic_polarisability_Å3_per_formula_unit": 17.2, "electronic_permittivity_tensor": [[3.85, 0, 0], [0, 3.85, 0], [0, 0, 4.26]], "born_charges_e": [{"site": "Ce", "mean": 3.87, "tensor": [[3.71, 0.43, 0], [0.43, 3.66, 0], [0, 0, 4.24]]}, {"site": "N", "mean": -3.5, "tensor": [[-2.83, 0, 0], [0, -3.03, 0], [0, 0, -4.66]]}, {"site": "Cl1", "mean": -1.35, "tensor": [[-2.05, 0, 0], [0, -0.79, 0], [0, 0, -1.22]]}, {"site": "Cl2", "mean": -1.44, "tensor": [[-1.28, 0.62, 0], [0.6, -1.75, 0], [0, 0, -1.3]]}]}, "ground_state": {"method": "r²SCAN+U", "program": "dft", "energy_above_hull_meV_per_atom": 0, "magnetic_order": "antiferromagnetic", "kind_of_order_is_decided_in_this_method": false}, "notes_on_the_results": {"notes": ["The remaining notes are on the crystal's structure and ground state.", "The magnetic order is undecided, since the lowest states are too close to rank with confidence.", "The gap depends on the order: in r²SCAN+U and on the same k-points, another state, with a net moment of 1.0 μB per formula unit, has a gap that is 0.13 eV narrower."]}, "run_times": {"this_property": ["HSE06 single point (12 atoms, 16 k-points, spin-polarised): 4.2 min on 16 vCPUs (AMD EPYC).", "HSE06 DFPT permittivity and Born charges with their ground state (12 atoms, 16 k-points, spin-polarised): 18 min on 32 vCPUs (AMD EPYC).", "Together these used 11 vCPU-hours."]}}